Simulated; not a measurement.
{"formula": "YSb2", "space_group": "C2/m", "property": "orbital make-up of the electronic states", "method": {"name": "r²SCAN+rVV10, with Löwdin's projections of the states", "program": "our DFT code", "known_error": "In our tests on 61 crystals, our DFT code and VASP agreed within 0.05 eV on a centre and 1 point on a share nine times in ten, but another choice of orbitals often changes a share by 10 to 60% of itself, and typically moves a centre by 0.1 eV, or by 0.3 for an early metal's d and 0.7 for a metal's p."}, "notes": ["Our DFT code projects the states on free atoms' orbitals, made orthogonal by Löwdin's method, and our own script averages over energy, so counts and shares are approximate.", "A shell's centre is the mean energy of the middle 80% of its filled states, over all its element's atoms, and its marks are the means around their 10% and 90% points. Its count includes its share of the bonds, so a formally empty shell has one too.", "Energies are from the Fermi level, and states are counted down to −17 eV. A shell may have gaps between its marks, so its centre is a mean and needn't be a level. Weight in a distant band can pull a mark far out, and the centre too.", "Densities of states are of both spins, and are converged to about 5%, except beside narrow peaks and in dips. Those at the Fermi level are averaged over about 0.1 eV, so beside a steep edge they take in its tail.", "The rest of the states lies in shells that aren't named, such as most elements' outer s, or in no orbital, as between the atoms. Most metals' empty p shells aren't projected on, so their neighbours' counts and shares take in part of that weight.", "The d shell of Y is wide enough to take in part of the neighbours' states, so its weight in the filled states and at the Fermi level can be too high.", "These states are calculated without spin–orbit coupling, which would split Sb 5p."], "values": {"filled_shells": {"Y 4d": {"electrons_per_atom": 2.1, "centre_eV": -2.44, "lower_mark_eV": null, "upper_mark_eV": -0.6}, "Sb 5s": {"electrons_per_atom": 1.6, "centre_eV": -9.21, "lower_mark_eV": -11.3, "upper_mark_eV": -5.2}, "Sb 5p": {"electrons_per_atom": 3.5, "centre_eV": -2.62, "lower_mark_eV": -6.1, "upper_mark_eV": -0.7}}, "states_at_the_fermi_level_per_eV_per_atom": 0.27, "mean_states_per_eV_per_atom_in_ranges_from_the_fermi_level": {"−1.5 to 0 eV": 0.64, "−0.3 to 0 eV": 0.29, "0 to 0.3 eV": 0.23, "0 to 1.5 eV": 0.31}, "shares_at_the_fermi_level_percent": {"Sb 5p": 69, "Y 4d": 21, "Sb 5s": 6, "the rest": 3}, "states_at_the_fermi_level_per_eV_per_atom_of_its_element": {"Y 4d": 0.17, "Sb 5s": 0.025, "Sb 5p": 0.28}}, "structure": {"cell": {"a": 6.007, "b": 6.147, "c": 9.076, "beta": 99.45}, "sites": [["Y", "4i", 0.2008, 0, 0.722], ["Sb", "4g", 0, 0.2477, 0], ["Sb", "4i", 0.3287, 0, 0.3732]], "relaxed_in": "r²SCAN+rVV10", "starting_structure": "a calculated one from the Alexandria database"}, "ground_state": {"method": "r²SCAN+rVV10", "program": "our DFT code", "energy_above_hull_meV_per_atom": 48, "magnetic_order": "none"}, "notes_on_the_results": {"notes": ["Part of Y 4d lies far down, among the s bands, which pull its lower mark down to −8.2 eV, so that isn't given as a value.", "Within 1.5 eV of the Fermi level the density of states, per eV and atom and averaged over about 0.1 eV, is highest (0.95) at −0.90 eV. Within 1.5 eV of the Fermi level it is lowest (0.18) at +0.45 eV."]}, "run_times": {"this_property": ["Our DFT code, r²SCAN+rVV10 single point with density of states (6 atoms, 256 k-points, 2,048-point k-mesh for the density of states): 32 s on 16 vCPUs (Intel Xeon)."]}}